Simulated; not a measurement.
{"formula": "PdO", "space_group": "P4_2/mmc", "property": "effective masses", "method": {"name": "HSE06 with spin–orbit coupling and without phonons, as the bare bands' conductivity masses, averaged over each edge's carriers at 300 K", "program": "dft"}, "caution": "Some of these results are doubtful; see the notes after them.", "structure": {"cell": {"a": 3.054, "c": 5.365}, "sites": [["Pd", "2c", 0, 0.5, 0], ["O", "2e", 0, 0, 0.25]], "relaxed_in": "r²SCAN", "starting_structure": "a measured one from the Crystallography Open Database"}, "values": {"electron_mass_mₑ": 1.4, "electron_mass_in_the_lightest_direction_mₑ": 0.85, "electron_mass_in_the_heaviest_direction_mₑ": 1.9, "electron_density_of_states_mass_mₑ": 1.5, "effective_density_of_conduction_states_at_300_K_per_cm3": 4.6e+19, "hole_mass_mₑ": 0.86, "hole_mass_in_the_lightest_direction_mₑ": 0.67, "hole_mass_in_the_heaviest_direction_mₑ": 2.0, "hole_density_of_states_mass_mₑ": 0.85, "effective_density_of_valence_states_at_300_K_per_cm3": 2e+19}, "ground_state": {"method": "r²SCAN", "program": "dft", "energy_above_hull_meV_per_atom": 0, "magnetic_order": "none"}, "notes_on_the_results": {"notes": ["Electrons at 300 K, from the DFT code's levels in HSE06, with spin–orbit coupling. The sums are on a k-mesh of 8,712 points, which is filled where there are carriers. HSE06's levels were found at 48 distinct points, and give a gap of 0.84 eV. The electrons lie in one valley at M.", "Over all their valleys, the conductivity mass is 1.92 mₑ in the ab plane and 0.85 along c, with a harmonic mean of 1.35. The density-of-states mass is 1.49 mₑ, and so the complexity factor is 1.2, which is that mass over the conductivity mass's harmonic mean in all three directions, both unrounded, to the power 3/2. Among the calculated states within 0.1 eV of the edge, the next band lies at least 2.79 eV higher at the same wavevector.", "Holes at 300 K, from the DFT code's levels in HSE06, with spin–orbit coupling. The sums are on a k-mesh of 42,336 points, which is filled where there are carriers. HSE06's levels were found at 129 distinct points, and give a gap of 0.84 eV. The holes lie in one valley at M.", "Over all their valleys, the conductivity mass is 0.67 mₑ in the ab plane and 1.98 along c, with a harmonic mean of 0.86. The density-of-states mass is 0.85 mₑ, and so the complexity factor is 1.0, which is that mass over the conductivity mass's harmonic mean in all three directions, both unrounded, to the power 3/2. Among the calculated states within 0.1 eV of the edge, the next band lies at least 0.18 eV lower at the same wavevector.", "The remaining notes are on the crystal's structure and ground state.", "The ground state's bands, in r²SCAN, touch or overlap only slightly, and that functional can close a real gap."], "on_the_method": {"known_error": "We have no test on so narrow a gap, and in our tests on 15 crystals without moments and with gaps over 1 eV, HSE06's electron masses were typically 10% from the measured ones, while holes' are less sure."}}, "run_times": {"this_property": ["HSE06 single point with band energies, 2 runs (4 atoms, 405 k-points): 31 s (bands at 5 k-points) and 42 s (bands at 8 k-points) on 16 vCPUs (AMD EPYC).", "HSE06 single point (4 atoms, 405 k-points): 18 s on 16 vCPUs (AMD EPYC).", "r²SCAN single point with band energies, 2 runs (4 atoms, 128 k-points, bands at 66 k-points): 6 s each on 4 vCPUs (Intel Xeon).", "HSE06+SOC single point with band energies, 21 runs (4 atoms, 128 k-points): from 30 s (bands at 1 k-point) to 4.3 min (bands at 15 k-points) on 16 vCPUs, summing to 40 min.", "Together these used 11 vCPU-hours."]}}